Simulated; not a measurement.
{"formula": "Ba2NbF8", "space_group": "Cm", "property": "magnetic ground state among collinear orders", "method": {"name": "r²SCAN", "program": "dft", "known_error": "On insulators without a U in our tests, it told rightly whether a magnet has a net moment or is an antiferromagnet in 124 of 135, missed measured ordered moments by 0.4 μB on average, and gave an order to 9 of 22 that really have none. Its competing phases and elements may have used one too. Put on one zero, their energies agreed within 0.13 meV per atom in nine of ten, but about one magnetic run in fifty ended in another state."}, "notes": ["The moments are spins alone, and a site's is that within a sphere whose radius is about 0.4 of its atom's shortest bond. That holds only a third to three quarters of a 4d or 5d ion's spin."], "caution": "Some of these results are doubtful; see the notes after them.", "values": {"magnetic_order": "antiferromagnetic", "kind_of_order_is_decided_in_this_method": true, "net_moment_μB_per_formula_unit": 0.0, "site_moments_μB": {"Nb": [0.49, -0.49]}, "list_of_orders": [{"order": "the ground state's order (spins opposed in all of the Nb–Nb pairs at 4.17 Å, none at 5.27 Å and half at 8.38 Å)", "energy_meV_per_magnetic_atom": -10.4}, {"order": "spins opposed in all of the Nb–Nb pairs at 4.17 Å, all at 5.27 Å and none at 8.38 Å", "energy_meV_per_magnetic_atom": -10.4}, {"order": "spins opposed in all of the Nb–Nb pairs at 4.17 Å, all at 5.27 Å and all at 8.38 Å", "energy_meV_per_magnetic_atom": -10.4}, {"order": "spins opposed in none of the Nb–Nb pairs at 4.17 Å, all at 5.27 Å and half at 8.38 Å", "energy_meV_per_magnetic_atom": 0.0}, {"order": "parallel spins", "energy_meV_per_magnetic_atom": 0}]}, "structure": {"cell": {"a": 6.383, "b": 15.498, "c": 4.175, "beta": 124.74}, "sites": [["Ba", "4b", 0, 0.165, 0], ["Nb", "2a", 0.4882, 0, 0.0514], ["F", "2a", 0.1749, 0, 0.0623], ["F", "2a", 0.6073, 0, 0.6645], ["F", "4b", 0.2689, 0.4139, 0.3122], ["F", "4b", 0.2888, 0.1034, 0.7391], ["F", "4b", 0.5002, 0.2312, 0.4941]], "relaxed_in": "r²SCAN", "starting_structure": "a calculated one from the Alexandria database"}, "ground_state": {"method": "r²SCAN", "program": "dft", "energy_above_hull_meV_per_atom": 55}, "notes_on_the_results": {"notes": ["By their coarse meshes of k-points, the list's energies can be several meV off.", "Spins are opposed in all of the Nb–Nb pairs at 4.17 Å and in none at 5.27 Å. The spins form alternating (1 1 −1) layers, 4.0 Å apart. The pairs that F bridges at over 140° are Nb–F–Nb at 4.17 Å (147°), all opposed.", "This is the lowest state found from seven collinear starts. The list's distances and energies, per Nb, are from rougher runs with fewer k-points, on the structure relaxed from parallel spins. With the full k-points, and relaxed only where that promised a gain, this state lies 10.4 meV per Nb below parallel spins. Relaxing this order promised next to no gain, so its structure is the one to which the parallel start relaxed. The list leaves out further states, from 0.0 up.", "Without a U, the gap in r²SCAN of a compound with moments on an open d shell can be several times too narrow."]}}